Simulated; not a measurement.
{"material": "Pd₂Ga on Si(001)", "family": "metallic compounds on silicon and germanium", "design": {"semiconductor": "Si", "face": "(001)", "contact": "Pd2Ga"}, "name": "Pd₂Ga on Si(001)", "semiconductor": "Si", "semiconductor_face": "(001)", "contact": "Pd2Ga", "contact_structure": "relaxed from COD 8102983", "contact_space_group": "Pnma", "spin": "none, so any magnetic order is left out", "terminating_element": null, "segregated_element": null, "method": "Periodic cells of alternating semiconductor and contact, each with two interfaces and its own orientation of the contact, which takes the strain. The learned potential PET-MAD chose each cell's endings and arrangement. Our DFT code then relaxed all but the semiconductor's middle in r²SCAN (PAW, 480 eV). A barrier joins r²SCAN's Fermi level to the bulk's HSE06 band edges through the electrostatic potential in that middle, with spin–orbit coupling in the valence edge. It and the interface energy are means of the cell's two interfaces. The interface energy is against the bulk semiconductor and the strained contact, whose strain energy is the learned potential's, at the chemical potentials given, which are in the middle of any range that is left free, and against the pure element for any added atoms. That with no reservoir has each cell at the potentials that favour it least, of those that the two crystals allow. A relaxation has settled once its forces are under 0.12 eV/Å and the next step promises under 0.03 eV, or once they are under 0.35 eV/Å and two steps have gained under 0.03 eV.", "check_against_measurements": {"summary": "This method failed its comparison with measurements on such contacts. Against published barriers of 12 compound contacts on Si and Ge, half of them sputtered nitrides and most with one reading, it was 0.30 eV off (root mean square). The difference between two contacts was 0.36 eV off, which is worse than the 0.26 eV of predicting none, and had the right sign in only 7 of 18 pairs that differ by 0.2 eV or more. Three of the nitrides, including the worst miss, had an amorphous layer at the interface, which the calculation lacks, but it fails without them too. SiGe and interface energies are unchecked. So these values are this method's, and aren't known to be a real contact's.", "properties": {}}, "notes": ["every interface is clean and at 0 K; the search lets the outer 3 to 4 Å of each crystal mix, which for a reactive metal can take up most or all of the contact, as that may be only 11 Å thick", "the search is short and can miss the lowest arrangement, and the barriers have no image lowering or band bending", "the k-mesh is shifted to leave out the zone's centre, so states at a band's very edge aren't sampled; a negative barrier means that the Fermi level lies in the band, and its size is rough", "VASP supplied the band edges' small steps from the k-mesh to the true extrema, and the spin–orbit shift"], "caution": "Some of these results are doubtful; see the notes after them.", "electron_barrier_eV": 0.65, "hole_barrier_eV": 0.47, "hse06_band_gap_eV": 1.12, "interface_energy_J_per_m2": 0.48, "interface_energy_with_no_reservoir_J_per_m2": 0.84, "values_are": "means over the cells", "cells_without_a_result": 0, "barrier_standard_error_eV": 0.07, "barrier_standard_error_is": "from the 0.14 eV by which such a contact's cells usually scatter", "chemical_potentials_against_the_elements_eV": {"Si": 0.0, "Pd": -0.49, "Ga": -0.98}, "cells": [{"contact_face": "(001)", "contact_strains_percent": [0.7, -1.8], "area_angstrom2": 88.8, "formula": "Ga32Pd76Si107", "electron_barrier_eV": 0.72, "hole_barrier_eV": 0.4, "interface_energy_J_per_m2": 0.47, "rough_electron_barriers_at_the_semiconductors_upper_and_lower_faces_from_the_field_in_its_middle_eV": [0.66, 0.78], "k_mesh": [6, 2, 1], "largest_force_eV_per_angstrom": 0.049, "relaxation_settled": true, "thickest_mixed_layer_angstrom": 2.7, "contact_atoms": 108, "contact_atoms_over_3.6_angstrom_from_the_semiconductors": 69, "structure_from_the_learned_potential": {"lattice_angstrom": [[3.846, 3.846, 0.0], [-11.539, 11.539, 0.0], [4.099, -1.665, 41.538]], "species": ["Ga", "Ga", "Ga", "Ga", "Pd", "Pd", "Pd", "Pd", "Pd", "Pd", "Pd", "Pd", "Ga", "Ga", "Ga", "Ga", "Pd", "Pd", "Si", "Si", "Pd", "Pd", "Pd", "Pd", "Si", "Si", "Si", "Pd", "Pd", "Si", "Si", "Pd", "Si", "Si", "Si", "Pd", "Si", "Si", "Si", "Si", "Si", "Si", "Si", "Si", "Si", "Si", "Si", "Si", "Si", "Si", "Si", "Si", "Si", "Si", "Si", "Si", "Si", "Si", "Si", "Si", "Si", "Si", "Si", "Si", "Si", "Si", "Si", "Si", "Si", "Si", "Si", "Si", "Si", "Si", "Si", "Si", "Si", "Si", "Si", "Si", "Si", "Si", "Si", "Si", "Si", "Si", "Si", "Si", "Si", "Si", "Si", "Si", "Si", "Si", "Si", "Si", "Si", "Si", "Si", "Si", "Si", "Si", "Si", "Si", "Si", "Si", "Si", "Si", "Si", "Si", "Si", "Si", "Si", "Si", "Si", "Si", "Si", "Si", "Si", "Si", "Si", "Si", "Si", "Si", "Si", "Si", "Si", "Si", "Si", "Pd", "Pd", "Si", "Pd", "Si", "Si", "Si", "Pd", "Pd", "Pd", "Pd", "Pd", "Pd", "Pd", "Ga", "Ga", "Ga", "Ga", "Pd", "Pd", "Pd", "Pd", "Pd", "Pd", "Pd", "Pd", "Ga", "Ga", "Ga", "Ga", "Pd", "Pd", "Pd", "Pd", "Pd", "Pd", "Pd", "Pd", "Ga", "Ga", "Ga", "Ga", "Pd", "Pd", "Pd", "Pd", "Pd", "Pd", "Pd", "Pd", "Ga", "Ga", "Ga", "Ga", "Pd", "Pd", "Pd", "Pd", "Pd", "Pd", "Pd", "Pd", "Ga", "Ga", "Ga", "Ga", "Pd", "Pd", "Pd", "Pd", "Pd", "Pd", "Pd", "Pd", "Ga", "Ga", "Ga", "Ga", "Pd", "Pd", "Pd", "Pd", "Pd", "Pd", "Pd", "Pd"], "cartesian_positions_angstrom": [[-8.756, 9.849, -15.886], [-2.82, 4.081, -15.883], [-0.055, 1.253, -15.834], [-5.708, 6.907, -15.806], [-3.666, 8.984, -15.494], [-0.791, 6.217, -15.454], [-6.64, 11.913, -15.444], [2.003, 3.298, -15.244], [-7.732, 7.817, -14.534], [-1.923, 2.226, -14.269], [-4.528, 5.006, -14.285], [-10.734, 10.996, -14.272], [-5.67, 9.885, -14.236], [-0.116, 4.188, -14.084], [-2.804, 7.016, -14.066], [-8.591, 12.789, -14.033], [-8.092, 10.3, -13.475], [-5.212, 7.56, -13.253], [-2.525, 4.263, -12.872], [2.421, 3.982, -12.863], [0.759, 2.076, -12.814], [-3.089, 9.365, -12.719], [-0.855, 6.136, -12.544], [-6.362, 12.476, -12.546], [-7.789, 7.898, -12.137], [-10.106, 11.01, -11.995], [-0.985, 8.523, -11.914], [-6.034, 9.738, -11.705], [-2.042, 2.272, -11.524], [-7.923, 11.226, -11.131], [-4.196, 8.119, -11.087], [3.546, 4.199, -10.706], [0.167, 2.827, -10.528], [-0.162, 5.248, -10.359], [-7.515, 13.383, -10.231], [-3.868, 10.265, -10.146], [-4.032, 5.979, -10.114], [-7.602, 9.08, -9.885], [1.884, 5.786, -9.053], [1.915, 2.028, -9.024], [-1.987, 5.735, -8.927], [-5.62, 9.577, -8.716], [-2.073, 9.678, -8.739], [-5.737, 13.4, -8.726], [1.943, 3.893, -7.578], [-1.95, 3.814, -7.565], [-9.638, 11.609, -7.562], [-1.911, 7.664, -7.528], [-5.784, 11.506, -7.379], [-5.713, 7.682, -7.352], [-7.682, 7.699, -6.077], [-7.75, 11.548, -6.116], [-3.841, 3.833, -6.145], [-3.777, 7.678, -6.083], [-11.545, 11.554, -6.158], [-0.002, 3.847, -6.177], [-7.693, 9.616, -4.76], [-7.693, 13.462, -4.76], [-3.846, 5.77, -4.76], [-3.846, 9.616, -4.76], [0.0, 1.923, -4.76], [0.0, 5.77, -4.76], [-5.77, 5.77, -3.4], [-5.77, 9.616, -3.4], [-1.923, 1.923, -3.4], [-1.923, 5.77, -3.4], [-9.616, 9.616, -3.4], [-9.616, 13.462, -3.4], [-5.77, 7.693, -2.04], [-5.77, 11.539, -2.04], [-1.923, 3.846, -2.04], [-1.923, 7.693, -2.04], [-9.616, 11.539, -2.04], [1.923, 3.846, -2.04], [-3.846, 3.846, -0.68], [-3.846, 7.693, -0.68], [-11.539, 11.539, -0.68], [0.0, 3.846, -0.68], [-7.693, 7.693, -0.68], [-7.693, 11.539, -0.68], [-3.846, 5.77, 0.68], [-3.846, 9.616, 0.68], [0.0, 1.923, 0.68], [0.0, 5.77, 0.68], [-7.693, 9.616, 0.68], [-7.693, 13.462, 0.68], [-1.923, 1.923, 2.04], [-1.923, 5.77, 2.04], [-9.616, 9.616, 2.04], [-9.616, 13.462, 2.04], [-5.77, 5.77, 2.04], [-5.77, 9.616, 2.04], [-1.923, 3.846, 3.4], [-1.923, 7.693, 3.4], [-9.616, 11.539, 3.4], [1.923, 3.846, 3.4], [-5.77, 7.693, 3.4], [-5.77, 11.539, 3.4], [-11.539, 11.539, 4.76], [0.0, 3.846, 4.76], [-7.693, 7.693, 4.76], [-7.693, 11.539, 4.76], [-3.846, 3.846, 4.76], [-3.846, 7.693, 4.76], [0.003, 1.92, 6.112], [-0.038, 5.77, 6.162], [-7.681, 9.612, 6.114], [-7.725, 13.465, 6.09], [-3.862, 5.776, 6.162], [-3.784, 9.612, 6.111], [-5.704, 9.647, 7.42], [-5.809, 13.432, 7.417], [-1.912, 1.938, 7.464], [-9.617, 13.406, 7.483], [-1.92, 9.603, 7.58], [-1.975, 5.785, 7.588], [1.935, 3.83, 8.759], [-5.808, 7.779, 8.815], [-5.798, 11.547, 8.799], [-9.519, 11.45, 8.832], [-1.955, 3.82, 8.906], [-1.957, 7.694, 9.024], [-7.736, 8.413, 9.985], [-7.656, 15.139, 10.072], [0.059, 3.939, 10.138], [-7.6, 10.833, 10.198], [-4.048, 7.795, 10.335], [0.134, 7.334, 10.489], [0.02, 1.85, 11.099], [-9.38, 12.043, 11.486], [-1.949, 7.904, 11.525], [-4.198, 5.864, 11.644], [-0.489, 5.396, 11.892], [-7.582, 13.712, 12.002], [-4.337, 11.301, 12.043], [1.778, 5.726, 12.151], [-6.781, 11.386, 12.397], [1.597, 3.205, 12.454], [-4.419, 8.985, 12.406], [-2.952, 4.105, 12.816], [-8.98, 9.684, 13.042], [-5.997, 6.745, 13.046], [-0.054, 0.969, 13.388], [-6.524, 9.163, 13.908], [-0.615, 3.511, 13.964], [-3.438, 6.502, 13.969], [-9.244, 12.033, 14.071], [-1.611, 8.185, 14.271], [-7.542, 13.86, 14.394], [1.194, 5.386, 14.412], [-4.608, 11.079, 14.395], [-1.545, 5.453, 15.253], [-4.461, 8.368, 15.284], [1.317, 2.553, 15.366], [-7.306, 11.145, 15.354], [-2.616, 10.097, 15.653], [-5.532, 13.022, 15.705], [0.259, 7.315, 15.683], [3.078, 4.318, 15.813], [-4.098, 5.818, 16.448], [-6.999, 8.615, 16.485], [-9.888, 11.53, 16.522], [-1.225, 2.91, 16.5], [-2.17, 7.706, 17.047], [-5.09, 10.55, 17.134], [-7.968, 13.446, 17.144], [0.69, 4.816, 17.133], [-4.548, 8.196, 17.885], [-7.449, 11.075, 17.929], [1.203, 2.441, 17.93], [-1.683, 5.333, 17.868], [-2.508, 10.245, 18.221], [-5.394, 13.125, 18.254], [3.262, 4.492, 18.295], [0.371, 7.384, 18.233], [-3.632, 6.246, 19.253], [-6.516, 9.113, 19.277], [-9.402, 12.012, 19.302], [-0.754, 3.378, 19.285], [-1.598, 8.289, 19.573], [-4.461, 11.17, 19.609], [-7.349, 14.052, 19.618], [1.29, 5.427, 19.611], [-3.96, 8.803, 20.386], [-6.832, 11.68, 20.402], [1.819, 3.048, 20.399], [-1.08, 5.931, 20.392], [-5.887, 6.88, 21.022], [-8.762, 9.758, 21.043], [-0.101, 1.122, 21.047], [-3.0, 4.003, 21.024], [-3.508, 6.377, 21.815], [-6.406, 9.244, 21.843], [-9.275, 12.121, 21.855], [-0.629, 3.492, 21.841], [-1.717, 8.173, 22.141], [-4.597, 11.06, 22.178], [-7.461, 13.937, 22.169], [1.186, 5.284, 22.162], [-4.446, 8.342, 23.164], [-7.307, 11.212, 23.172], [1.357, 2.558, 23.152], [-1.55, 5.448, 23.186], [-2.653, 10.146, 23.525], [-5.516, 13.019, 23.573], [3.167, 4.366, 23.521], [0.264, 7.239, 23.497], [-4.142, 5.751, 24.282], [-7.01, 8.681, 24.402], [-9.835, 11.549, 24.392], [-1.187, 2.902, 24.351], [-2.209, 7.653, 24.908], [-5.104, 10.63, 24.997], [-7.907, 13.488, 24.959], [0.754, 4.79, 24.936]]}, "structure_relaxed_in_r2scan": {"lattice_angstrom": [[3.846, 3.846, 0.0], [-11.539, 11.539, 0.0], [4.116, -1.659, 41.556]], "species": ["Ga", "Ga", "Ga", "Ga", "Pd", "Pd", "Pd", "Pd", "Pd", "Pd", "Pd", "Pd", "Ga", "Ga", "Ga", "Ga", "Pd", "Pd", "Si", "Si", "Pd", "Pd", "Pd", "Pd", "Si", "Si", "Si", "Pd", "Pd", "Si", "Si", "Pd", "Si", "Si", "Si", "Pd", "Si", "Si", "Si", "Si", "Si", "Si", "Si", "Si", "Si", "Si", "Si", "Si", "Si", "Si", "Si", "Si", "Si", "Si", "Si", "Si", "Si", "Si", "Si", "Si", "Si", "Si", "Si", "Si", "Si", "Si", "Si", "Si", "Si", "Si", "Si", "Si", "Si", "Si", "Si", "Si", "Si", "Si", "Si", "Si", "Si", "Si", "Si", "Si", "Si", "Si", "Si", "Si", "Si", "Si", "Si", "Si", "Si", "Si", "Si", "Si", "Si", "Si", "Si", "Si", "Si", "Si", "Si", "Si", "Si", "Si", "Si", "Si", "Si", "Si", "Si", "Si", "Si", "Si", "Si", "Si", "Si", "Si", "Si", "Si", "Si", "Si", "Si", "Si", "Si", "Si", "Si", "Si", "Si", "Pd", "Pd", "Si", "Pd", "Si", "Si", "Si", "Pd", "Pd", "Pd", "Pd", "Pd", "Pd", "Pd", "Ga", "Ga", "Ga", "Ga", "Pd", "Pd", "Pd", "Pd", "Pd", "Pd", "Pd", "Pd", "Ga", "Ga", "Ga", "Ga", "Pd", "Pd", "Pd", "Pd", "Pd", "Pd", "Pd", "Pd", "Ga", "Ga", "Ga", "Ga", "Pd", "Pd", "Pd", "Pd", "Pd", "Pd", "Pd", "Pd", "Ga", "Ga", "Ga", "Ga", "Pd", "Pd", "Pd", "Pd", "Pd", "Pd", "Pd", "Pd", "Ga", "Ga", "Ga", "Ga", "Pd", "Pd", "Pd", "Pd", "Pd", "Pd", "Pd", "Pd", "Ga", "Ga", "Ga", "Ga", "Pd", "Pd", "Pd", "Pd", "Pd", "Pd", "Pd", "Pd"], "cartesian_positions_angstrom": [[-8.773, 9.846, -15.904], [-2.866, 4.044, -15.909], [-0.104, 1.206, -15.862], [-5.729, 6.883, -15.8], [-3.674, 8.965, -15.509], [-0.81, 6.199, -15.46], [-6.645, 11.93, -15.446], [1.975, 3.31, -15.212], [-7.746, 7.809, -14.56], [-1.95, 2.225, -14.266], [-4.529, 4.974, -14.249], [-10.756, 10.993, -14.262], [-5.67, 9.886, -14.248], [-0.148, 4.182, -14.08], [-2.823, 6.998, -14.087], [-8.596, 12.792, -14.042], [-8.105, 10.312, -13.493], [-5.252, 7.535, -13.249], [-2.507, 4.26, -12.858], [2.356, 3.975, -12.824], [0.763, 2.077, -12.795], [-3.134, 9.331, -12.743], [-0.865, 6.134, -12.537], [-6.344, 12.44, -12.533], [-7.747, 7.894, -12.173], [-10.095, 10.965, -12.002], [-1.038, 8.509, -11.896], [-6.066, 9.699, -11.709], [-2.043, 2.258, -11.523], [-7.925, 11.201, -11.125], [-4.197, 8.099, -11.087], [3.576, 4.191, -10.728], [0.15, 2.817, -10.475], [-0.154, 5.243, -10.327], [-7.514, 13.371, -10.233], [-3.873, 10.283, -10.168], [-4.005, 5.969, -10.119], [-7.578, 9.027, -9.844], [1.883, 5.795, -9.027], [1.927, 2.019, -9.005], [-1.98, 5.737, -8.909], [-5.621, 9.6, -8.688], [-2.057, 9.705, -8.743], [-5.735, 13.411, -8.729], [1.951, 3.897, -7.569], [-1.949, 3.818, -7.546], [-9.634, 11.611, -7.561], [-1.916, 7.683, -7.532], [-5.788, 11.521, -7.366], [-5.699, 7.697, -7.342], [-7.678, 7.704, -6.076], [-7.752, 11.55, -6.109], [-3.846, 3.839, -6.144], [-3.769, 7.677, -6.075], [-11.541, 11.552, -6.153], [0.005, 3.85, -6.177], [-7.693, 9.616, -4.76], [-7.693, 13.462, -4.76], [-3.846, 5.77, -4.76], [-3.846, 9.616, -4.76], [0.0, 1.923, -4.76], [0.0, 5.77, -4.76], [-5.77, 5.77, -3.4], [-5.77, 9.616, -3.4], [-1.923, 1.923, -3.4], [-1.923, 5.77, -3.4], [-9.616, 9.616, -3.4], [-9.616, 13.462, -3.4], [-5.77, 7.693, -2.04], [-5.77, 11.539, -2.04], [-1.923, 3.846, -2.04], [-1.923, 7.693, -2.04], [-9.616, 11.539, -2.04], [1.923, 3.846, -2.04], [-3.846, 3.846, -0.68], [-3.846, 7.693, -0.68], [-11.539, 11.539, -0.68], [0.0, 3.846, -0.68], [-7.693, 7.693, -0.68], [-7.693, 11.539, -0.68], [-3.846, 5.77, 0.68], [-3.846, 9.616, 0.68], [0.0, 1.923, 0.68], [0.0, 5.77, 0.68], [-7.693, 9.616, 0.68], [-7.693, 13.462, 0.68], [-1.923, 1.923, 2.04], [-1.923, 5.77, 2.04], [-9.616, 9.616, 2.04], [-9.616, 13.462, 2.04], [-5.77, 5.77, 2.04], [-5.77, 9.616, 2.04], [-1.923, 3.846, 3.4], [-1.923, 7.693, 3.4], [-9.616, 11.539, 3.4], [1.923, 3.846, 3.4], [-5.77, 7.693, 3.4], [-5.77, 11.539, 3.4], [-11.539, 11.539, 4.76], [0.0, 3.846, 4.76], [-7.693, 7.693, 4.76], [-7.693, 11.539, 4.76], [-3.846, 3.846, 4.76], [-3.846, 7.693, 4.76], [0.015, 1.92, 6.104], [-0.03, 5.768, 6.16], [-7.676, 9.608, 6.113], [-7.718, 13.467, 6.087], [-3.854, 5.777, 6.159], [-3.783, 9.611, 6.114], [-5.704, 9.645, 7.421], [-5.804, 13.424, 7.407], [-1.894, 1.936, 7.452], [-9.611, 13.402, 7.476], [-1.907, 9.602, 7.573], [-1.964, 5.782, 7.577], [1.953, 3.832, 8.747], [-5.795, 7.769, 8.815], [-5.798, 11.542, 8.805], [-9.503, 11.443, 8.813], [-1.926, 3.819, 8.894], [-1.931, 7.69, 9.008], [-7.723, 8.408, 9.97], [-7.639, 15.128, 10.048], [0.087, 3.933, 10.123], [-7.608, 10.82, 10.199], [-4.001, 7.803, 10.302], [0.147, 7.301, 10.447], [0.003, 1.841, 11.087], [-9.39, 12.091, 11.468], [-1.9, 7.918, 11.529], [-4.231, 5.91, 11.655], [-0.485, 5.416, 11.843], [-7.631, 13.73, 12.011], [-4.346, 11.302, 12.033], [1.782, 5.753, 12.145], [-6.791, 11.411, 12.388], [1.538, 3.22, 12.457], [-4.393, 8.966, 12.388], [-2.949, 4.162, 12.775], [-8.972, 9.697, 13.013], [-6.017, 6.755, 13.055], [-0.081, 0.932, 13.372], [-6.522, 9.178, 13.9], [-0.65, 3.508, 13.96], [-3.466, 6.48, 13.987], [-9.252, 12.049, 14.06], [-1.642, 8.176, 14.276], [-7.535, 13.842, 14.408], [1.16, 5.389, 14.392], [-4.638, 11.077, 14.385], [-1.567, 5.447, 15.262], [-4.482, 8.366, 15.279], [1.306, 2.562, 15.349], [-7.327, 11.134, 15.361], [-2.655, 10.079, 15.668], [-5.559, 12.996, 15.725], [0.202, 7.275, 15.714], [3.057, 4.306, 15.8], [-4.106, 5.811, 16.434], [-7.003, 8.622, 16.48], [-9.905, 11.533, 16.5], [-1.24, 2.913, 16.475], [-2.184, 7.704, 17.062], [-5.092, 10.554, 17.141], [-7.988, 13.444, 17.163], [0.676, 4.817, 17.136], [-4.566, 8.19, 17.878], [-7.46, 11.073, 17.927], [1.177, 2.432, 17.919], [-1.691, 5.33, 17.882], [-2.499, 10.259, 18.224], [-5.388, 13.145, 18.254], [3.258, 4.505, 18.287], [0.378, 7.398, 18.246], [-3.632, 6.257, 19.262], [-6.515, 9.122, 19.28], [-9.409, 12.016, 19.302], [-0.762, 3.379, 19.289], [-1.577, 8.315, 19.577], [-4.444, 11.194, 19.62], [-7.337, 14.077, 19.626], [1.301, 5.444, 19.615], [-3.947, 8.822, 20.366], [-6.825, 11.697, 20.382], [1.826, 3.063, 20.373], [-1.069, 5.949, 20.386], [-5.877, 6.903, 21.048], [-8.758, 9.774, 21.066], [-0.094, 1.132, 21.07], [-2.987, 4.02, 21.055], [-3.495, 6.393, 21.826], [-6.392, 9.273, 21.846], [-9.25, 12.146, 21.846], [-0.611, 3.515, 21.847], [-1.728, 8.177, 22.136], [-4.597, 11.065, 22.186], [-7.465, 13.94, 22.18], [1.181, 5.287, 22.167], [-4.441, 8.36, 23.166], [-7.301, 11.231, 23.179], [1.368, 2.563, 23.152], [-1.542, 5.463, 23.205], [-2.671, 10.13, 23.545], [-5.53, 13.001, 23.588], [3.151, 4.356, 23.531], [0.249, 7.238, 23.506], [-4.15, 5.759, 24.273], [-7.012, 8.683, 24.393], [-9.844, 11.537, 24.383], [-1.19, 2.892, 24.341], [-2.207, 7.662, 24.932], [-5.108, 10.646, 25.038], [-7.913, 13.474, 25.003], [0.757, 4.77, 24.959]]}}, {"contact_face": "(100)", "contact_strains_percent": [-1.4, -5.1], "area_angstrom2": 59.2, "formula": "Ga16Pd37Si68", "electron_barrier_eV": 0.61, "hole_barrier_eV": 0.51, "interface_energy_J_per_m2": 0.37, "depth_of_the_deepest_atom_whose_bonding_differs_from_the_bulks_angstrom": 4.1, "k_mesh": [4, 4, 1], "largest_force_eV_per_angstrom": 0.116, "relaxation_settled": true, "thickest_mixed_layer_angstrom": 1.0, "contact_atoms": 53, "contact_atoms_over_3.6_angstrom_from_the_semiconductors": 28, "structure_from_the_learned_potential": {"lattice_angstrom": [[7.693, 0.0, 0.0], [0.0, 7.693, 0.0], [-1.402, -1.946, 35.755]], "species": ["Pd", "Pd", "Pd", "Pd", "Ga", "Ga", "Ga", "Ga", "Pd", "Pd", "Pd", "Pd", "Pd", "Pd", "Si", "Si", "Si", "Si", "Pd", "Pd", "Si", "Si", "Si", "Si", "Si", "Si", "Si", "Si", "Si", "Si", "Si", "Si", "Si", "Si", "Si", "Si", "Si", "Si", "Si", "Si", "Si", "Si", "Si", "Si", "Si", "Si", "Si", "Si", "Si", "Si", "Si", "Si", "Si", "Si", "Si", "Si", "Si", "Si", "Si", "Si", "Si", "Si", "Si", "Si", "Si", "Si", "Si", "Si", "Si", "Si", "Si", "Si", "Si", "Si", "Si", "Si", "Si", "Si", "Si", "Si", "Pd", "Si", "Si", "Si", "Si", "Pd", "Pd", "Pd", "Pd", "Ga", "Ga", "Ga", "Ga", "Pd", "Pd", "Pd", "Pd", "Pd", "Pd", "Pd", "Pd", "Ga", "Ga", "Ga", "Ga", "Pd", "Pd", "Pd", "Pd", "Pd", "Pd", "Pd", "Pd", "Ga", "Ga", "Ga", "Ga", "Pd", "Pd", "Pd", "Pd"], "cartesian_positions_angstrom": [[7.273, 1.927, -14.227], [7.273, 5.772, -14.227], [4.262, 1.925, -13.8], [4.262, 5.77, -13.8], [1.927, 5.773, -13.072], [1.926, 1.927, -13.072], [5.783, 3.849, -13.16], [5.782, 7.696, -13.156], [0.48, 3.849, -12.175], [0.48, 7.694, -12.175], [3.485, 7.698, -11.879], [3.485, 3.852, -11.879], [5.864, 1.927, -11.459], [5.864, 5.769, -11.459], [0.438, 5.773, -10.673], [0.439, 1.926, -10.675], [3.661, 1.931, -10.395], [3.662, 5.777, -10.395], [6.992, 3.848, -9.615], [6.986, 7.696, -9.619], [5.535, 1.927, -8.905], [5.536, 5.773, -8.906], [1.9, 1.926, -8.862], [1.901, 5.772, -8.862], [5.768, 7.697, -7.489], [5.768, 3.851, -7.488], [1.897, 3.849, -7.508], [1.897, 0.002, -7.508], [3.823, 3.847, -6.138], [3.823, 0.0, -6.139], [-0.006, 3.847, -6.113], [-0.007, 0.0, -6.113], [3.846, 5.77, -4.76], [3.846, 1.923, -4.76], [0.0, 5.77, -4.76], [0.0, 1.923, -4.76], [5.77, 1.923, -3.4], [5.77, 5.77, -3.4], [1.923, 1.923, -3.4], [1.923, 5.77, -3.4], [5.77, 3.846, -2.04], [5.77, 7.693, -2.04], [1.923, 3.846, -2.04], [1.923, 7.693, -2.04], [0.0, 0.0, -0.68], [0.0, 3.846, -0.68], [3.846, 0.0, -0.68], [3.846, 3.846, -0.68], [0.0, 1.923, 0.68], [0.0, 5.77, 0.68], [3.846, 1.923, 0.68], [3.846, 5.77, 0.68], [1.923, 5.77, 2.04], [1.923, 1.923, 2.04], [5.77, 5.77, 2.04], [5.77, 1.923, 2.04], [1.923, 7.693, 3.4], [1.923, 3.846, 3.4], [5.77, 7.693, 3.4], [5.77, 3.846, 3.4], [3.846, 3.846, 4.76], [3.846, 0.0, 4.76], [0.0, 3.846, 4.76], [0.0, 0.0, 4.76], [3.869, 5.769, 6.123], [3.814, 1.922, 6.13], [7.697, 5.769, 6.122], [7.692, 1.923, 6.124], [1.937, 5.765, 7.463], [5.756, 1.92, 7.456], [5.79, 5.765, 7.503], [1.898, 1.919, 7.526], [5.785, 0.022, 8.855], [1.913, 3.88, 8.867], [1.913, 7.649, 8.866], [5.787, 3.816, 8.857], [3.855, 3.824, 10.19], [3.854, 0.005, 10.191], [0.005, 0.007, 10.25], [0.008, 3.82, 10.253], [6.504, 5.759, 11.126], [0.872, 1.912, 11.465], [3.285, 1.912, 11.575], [3.328, 5.757, 11.582], [0.998, 5.756, 12.142], [4.539, 7.66, 12.514], [4.539, 3.853, 12.514], [7.56, 0.149, 12.755], [7.561, 3.672, 12.758], [5.993, 5.756, 13.707], [2.126, 0.041, 13.787], [2.126, 3.778, 13.786], [6.026, 1.91, 13.743], [3.637, 1.908, 14.295], [3.569, 5.756, 14.321], [0.62, 5.755, 14.738], [0.642, 1.908, 14.917], [5.706, 7.668, 15.361], [5.705, 3.842, 15.362], [2.786, 3.819, 16.193], [2.786, 7.686, 16.194], [0.338, 3.853, 16.563], [0.338, 7.655, 16.564], [4.232, 1.907, 16.808], [4.217, 5.753, 16.803], [6.621, 1.906, 17.277], [6.618, 5.753, 17.27], [1.783, 1.906, 17.924], [1.789, 5.752, 17.919], [4.765, 3.834, 18.416], [4.765, 7.672, 18.416], [7.61, 3.83, 19.077], [7.61, 7.672, 19.077], [2.326, 3.828, 19.514], [2.326, 7.676, 19.513], [6.212, 1.906, 19.806], [6.209, 5.752, 19.808], [3.78, 1.904, 20.154], [3.777, 5.751, 20.159], [0.825, 1.904, 20.973], [0.825, 5.75, 20.976]]}, "structure_relaxed_in_r2scan": {"lattice_angstrom": [[7.693, 0.0, 0.0], [0.0, 7.693, 0.0], [-1.246, -1.937, 35.717]], "species": ["Pd", "Pd", "Pd", "Pd", "Ga", "Ga", "Ga", "Ga", "Pd", "Pd", "Pd", "Pd", "Pd", "Pd", "Si", "Si", "Si", "Si", "Pd", "Pd", "Si", "Si", "Si", "Si", "Si", "Si", "Si", "Si", "Si", "Si", "Si", "Si", "Si", "Si", "Si", "Si", "Si", "Si", "Si", "Si", "Si", "Si", "Si", "Si", "Si", "Si", "Si", "Si", "Si", "Si", "Si", "Si", "Si", "Si", "Si", "Si", "Si", "Si", "Si", "Si", "Si", "Si", "Si", "Si", "Si", "Si", "Si", "Si", "Si", "Si", "Si", "Si", "Si", "Si", "Si", "Si", "Si", "Si", "Si", "Si", "Pd", "Si", "Si", "Si", "Si", "Pd", "Pd", "Pd", "Pd", "Ga", "Ga", "Ga", "Ga", "Pd", "Pd", "Pd", "Pd", "Pd", "Pd", "Pd", "Pd", "Ga", "Ga", "Ga", "Ga", "Pd", "Pd", "Pd", "Pd", "Pd", "Pd", "Pd", "Pd", "Ga", "Ga", "Ga", "Ga", "Pd", "Pd", "Pd", "Pd"], "cartesian_positions_angstrom": [[7.176, 1.923, -14.188], [7.176, 5.774, -14.188], [4.159, 1.924, -13.822], [4.159, 5.772, -13.822], [1.826, 5.776, -13.067], [1.826, 1.92, -13.067], [5.699, 3.848, -13.213], [5.701, 7.695, -13.224], [0.423, 3.848, -12.148], [0.422, 7.694, -12.141], [3.428, 7.694, -11.844], [3.432, 3.848, -11.839], [5.808, 1.918, -11.527], [5.808, 5.778, -11.527], [0.345, 5.771, -10.606], [0.345, 1.925, -10.606], [3.665, 1.922, -10.396], [3.665, 5.774, -10.396], [6.845, 3.848, -9.647], [6.869, 7.694, -9.623], [5.502, 1.921, -8.911], [5.501, 5.774, -8.911], [1.905, 1.925, -8.886], [1.905, 5.77, -8.886], [5.79, 7.694, -7.471], [5.791, 3.848, -7.477], [1.911, 3.847, -7.524], [1.912, 0.001, -7.524], [3.832, 3.847, -6.147], [3.83, 0.0, -6.144], [0.014, 3.846, -6.115], [0.016, -0.0, -6.114], [3.846, 5.77, -4.76], [3.846, 1.923, -4.76], [0.0, 5.77, -4.76], [0.0, 1.923, -4.76], [5.77, 1.923, -3.4], [5.77, 5.77, -3.4], [1.923, 1.923, -3.4], [1.923, 5.77, -3.4], [5.77, 3.846, -2.04], [5.77, 7.693, -2.04], [1.923, 3.846, -2.04], [1.923, 7.693, -2.04], [0.0, 0.0, -0.68], [0.0, 3.846, -0.68], [3.846, 0.0, -0.68], [3.846, 3.846, -0.68], [0.0, 1.923, 0.68], [0.0, 5.77, 0.68], [3.846, 1.923, 0.68], [3.846, 5.77, 0.68], [1.923, 5.77, 2.04], [1.923, 1.923, 2.04], [5.77, 5.77, 2.04], [5.77, 1.923, 2.04], [1.923, 7.693, 3.4], [1.923, 3.846, 3.4], [5.77, 7.693, 3.4], [5.77, 3.846, 3.4], [3.846, 3.846, 4.76], [3.846, 0.0, 4.76], [0.0, 3.846, 4.76], [0.0, 0.0, 4.76], [3.864, 5.769, 6.131], [3.806, 1.923, 6.133], [7.702, 5.769, 6.129], [7.696, 1.923, 6.122], [1.939, 5.767, 7.494], [5.757, 1.922, 7.443], [5.79, 5.768, 7.507], [1.892, 1.92, 7.542], [5.79, 0.031, 8.848], [1.889, 3.875, 8.894], [1.888, 7.657, 8.895], [5.791, 3.813, 8.85], [3.865, 3.806, 10.178], [3.864, 0.028, 10.178], [-0.019, 0.034, 10.283], [-0.016, 3.798, 10.284], [6.52, 5.761, 11.138], [0.846, 1.915, 11.486], [3.28, 1.916, 11.567], [3.304, 5.762, 11.508], [1.012, 5.76, 12.132], [4.494, 7.633, 12.527], [4.493, 3.888, 12.527], [7.551, 0.119, 12.795], [7.55, 3.709, 12.797], [6.014, 5.76, 13.726], [2.137, 0.016, 13.83], [2.137, 3.811, 13.831], [6.008, 1.914, 13.689], [3.621, 1.913, 14.319], [3.608, 5.76, 14.409], [0.648, 5.76, 14.746], [0.65, 1.913, 14.864], [5.681, 7.694, 15.33], [5.68, 3.825, 15.33], [2.783, 3.824, 16.235], [2.783, 7.694, 16.235], [0.319, 3.847, 16.538], [0.319, 7.671, 16.539], [4.209, 1.912, 16.832], [4.171, 5.758, 16.89], [6.619, 1.912, 17.252], [6.602, 5.758, 17.222], [1.71, 1.912, 17.903], [1.691, 5.758, 17.875], [4.837, 3.826, 18.378], [4.837, 7.69, 18.379], [7.613, 3.833, 19.091], [7.613, 7.682, 19.091], [2.347, 3.835, 19.455], [2.347, 7.68, 19.455], [6.243, 1.911, 19.839], [6.248, 5.758, 19.823], [3.786, 1.911, 20.072], [3.79, 5.758, 20.06], [0.872, 1.911, 20.989], [0.886, 5.757, 20.969]]}}, {"contact_face": "(001)", "contact_strains_percent": [4.1, -5.1], "area_angstrom2": 88.8, "formula": "Ga24Pd57Si93", "electron_barrier_eV": 0.71, "hole_barrier_eV": 0.41, "interface_energy_J_per_m2": 0.4, "k_mesh": [4, 2, 1], "largest_force_eV_per_angstrom": 0.053, "relaxation_settled": true, "thickest_mixed_layer_angstrom": 1.8, "contact_atoms": 81, "contact_atoms_over_3.6_angstrom_from_the_semiconductors": 46, "structure_from_the_learned_potential": {"lattice_angstrom": [[7.693, 0.0, 0.0], [0.0, 11.539, 0.0], [-4.029, 0.928, 34.107]], "species": ["Pd", "Pd", "Pd", "Pd", "Pd", "Pd", "Pd", "Pd", "Ga", "Ga", "Ga", "Ga", "Pd", "Pd", "Pd", "Pd", "Pd", "Si", "Pd", "Pd", "Si", "Si", "Si", "Pd", "Si", "Si", "Si", "Si", "Si", "Si", "Si", "Si", "Si", "Si", "Si", "Si", "Si", "Si", "Si", "Si", "Si", "Si", "Si", "Si", "Si", "Si", "Si", "Si", "Si", "Si", "Si", "Si", "Si", "Si", "Si", "Si", "Si", "Si", "Si", "Si", "Si", "Si", "Si", "Si", "Si", "Si", "Si", "Si", "Si", "Si", "Si", "Si", "Si", "Si", "Si", "Si", "Si", "Si", "Si", "Si", "Si", "Si", "Si", "Si", "Si", "Si", "Si", "Si", "Si", "Si", "Si", "Si", "Si", "Si", "Si", "Si", "Si", "Si", "Si", "Si", "Si", "Si", "Pd", "Si", "Si", "Si", "Si", "Si", "Si", "Pd", "Si", "Si", "Si", "Pd", "Si", "Pd", "Pd", "Si", "Pd", "Pd", "Pd", "Pd", "Ga", "Ga", "Ga", "Ga", "Pd", "Pd", "Pd", "Pd", "Pd", "Pd", "Pd", "Pd", "Ga", "Ga", "Ga", "Ga", "Pd", "Pd", "Pd", "Pd", "Pd", "Pd", "Pd", "Pd", "Ga", "Ga", "Ga", "Ga", "Pd", "Pd", "Pd", "Pd", "Pd", "Pd", "Pd", "Pd", "Ga", "Ga", "Ga", "Ga", "Pd", "Pd", "Pd", "Pd", "Pd", "Pd", "Pd", "Pd", "Ga", "Ga", "Ga", "Ga"], "cartesian_positions_angstrom": [[7.695, 10.32, -13.291], [7.697, 4.598, -13.293], [3.848, 4.554, -13.25], [3.853, 10.356, -13.237], [7.695, 1.705, -12.571], [7.697, 7.401, -12.539], [3.849, 7.498, -12.522], [3.85, 1.577, -12.526], [5.784, 9.022, -11.995], [1.919, 9.026, -11.991], [5.717, 3.272, -11.93], [1.981, 3.268, -11.929], [2.035, 5.742, -11.315], [5.663, 5.744, -11.316], [1.707, 11.426, -11.151], [5.994, 11.42, -11.144], [7.693, 3.936, -10.516], [3.851, 0.659, -10.339], [7.696, 9.198, -10.3], [3.849, 9.62, -10.265], [0.002, 1.504, -10.213], [7.699, 6.717, -10.194], [3.851, 6.937, -10.141], [3.846, 3.099, -10.117], [5.718, 1.775, -8.937], [1.978, 1.776, -8.936], [1.948, 5.872, -8.902], [5.762, 5.869, -8.904], [5.819, 9.618, -8.853], [1.881, 9.615, -8.852], [5.745, 3.843, -7.617], [1.952, 3.844, -7.617], [5.776, 7.717, -7.456], [1.923, 7.718, -7.454], [5.769, 11.501, -7.43], [1.929, 11.5, -7.433], [3.847, -0.01, -6.09], [3.849, 3.851, -6.17], [3.849, 7.694, -6.105], [0.004, 0.005, -6.095], [0.001, 3.846, -6.199], [0.003, 7.694, -6.103], [3.846, 1.923, -4.76], [3.846, 5.77, -4.76], [3.846, 9.616, -4.76], [0.0, 1.923, -4.76], [0.0, 5.77, -4.76], [0.0, 9.616, -4.76], [5.77, 9.616, -3.4], [5.77, 1.923, -3.4], [5.77, 5.77, -3.4], [1.923, 9.616, -3.4], [1.923, 1.923, -3.4], [1.923, 5.77, -3.4], [5.77, 11.539, -2.04], [5.77, 3.846, -2.04], [5.77, 7.693, -2.04], [1.923, 11.539, -2.04], [1.923, 3.846, -2.04], [1.923, 7.693, -2.04], [0.0, 7.693, -0.68], [0.0, 0.0, -0.68], [0.0, 3.846, -0.68], [3.846, 7.693, -0.68], [3.846, 0.0, -0.68], [3.846, 3.846, -0.68], [0.0, 9.616, 0.68], [0.0, 1.923, 0.68], [0.0, 5.77, 0.68], [3.846, 9.616, 0.68], [3.846, 1.923, 0.68], [3.846, 5.77, 0.68], [1.923, 5.77, 2.04], [1.923, 9.616, 2.04], [1.923, 1.923, 2.04], [5.77, 5.77, 2.04], [5.77, 9.616, 2.04], [5.77, 1.923, 2.04], [1.923, 7.693, 3.4], [1.923, 11.539, 3.4], [1.923, 3.846, 3.4], [5.77, 7.693, 3.4], [5.77, 11.539, 3.4], [5.77, 3.846, 3.4], [3.846, 3.846, 4.76], [3.846, 7.693, 4.76], [3.846, 0.0, 4.76], [0.0, 3.846, 4.76], [0.0, 7.693, 4.76], [0.0, 0.0, 4.76], [3.814, 5.768, 6.119], [3.811, 9.601, 6.091], [3.841, 1.945, 6.16], [7.688, 5.77, 6.113], [7.732, 9.602, 6.104], [7.728, 1.935, 6.197], [5.762, 9.423, 7.314], [5.761, 2.127, 7.53], [5.751, 5.842, 7.437], [1.976, 1.914, 7.624], [1.893, 5.738, 7.496], [1.938, 9.527, 7.505], [5.884, 10.008, 9.528], [1.896, 3.889, 8.989], [5.703, 4.061, 8.96], [2.087, 11.412, 8.889], [1.943, 7.611, 8.907], [5.664, 7.597, 8.94], [5.705, 0.845, 9.444], [7.719, 7.19, 10.341], [7.875, 11.382, 10.225], [3.796, 10.904, 10.503], [3.763, 4.885, 10.264], [3.852, 1.813, 10.698], [-0.07, 4.664, 10.315], [3.766, 7.302, 10.442], [-0.264, 2.074, 10.804], [-0.304, 9.332, 11.348], [5.139, 9.351, 12.004], [2.05, 9.44, 11.646], [5.567, 3.95, 11.55], [1.921, 3.801, 11.462], [5.675, 6.9, 12.223], [5.616, 1.418, 12.391], [1.831, 7.06, 12.312], [1.759, 1.429, 12.273], [7.607, 11.28, 12.788], [7.645, 5.439, 12.707], [3.606, 11.414, 12.924], [3.67, 5.502, 12.82], [-0.162, 8.39, 13.583], [-0.174, 2.686, 13.635], [3.691, 2.682, 13.626], [3.568, 8.336, 13.903], [1.76, 4.143, 14.27], [1.747, 9.989, 14.288], [5.607, 4.205, 14.224], [5.572, 9.898, 14.41], [1.73, 1.002, 14.782], [1.681, 6.611, 14.793], [5.613, 0.92, 14.788], [5.623, 6.682, 14.745], [-0.194, 4.808, 15.744], [-0.164, 10.655, 15.75], [3.686, 4.824, 15.738], [3.646, 10.697, 15.776], [-0.181, 1.681, 16.203], [-0.19, 7.387, 16.213], [3.676, 1.686, 16.171], [3.664, 7.312, 16.24], [1.751, 3.164, 16.856], [1.76, 8.908, 16.789], [5.587, 3.154, 16.859], [5.568, 8.918, 16.828], [1.744, 11.818, 17.633], [1.734, 6.023, 17.643], [5.588, 11.812, 17.628], [5.598, 6.033, 17.63], [-0.182, 4.507, 18.278], [-0.176, 10.306, 18.257], [3.669, 4.527, 18.287], [3.664, 10.291, 18.268], [-0.18, 1.949, 18.729], [-0.178, 7.753, 18.701], [3.668, 1.968, 18.712], [3.666, 7.736, 18.718], [1.739, 3.796, 19.699], [1.734, 9.567, 19.654], [5.594, 3.796, 19.699], [5.601, 9.571, 19.661], [1.759, 1.246, 20.194], [1.73, 7.018, 20.154], [5.578, 1.242, 20.194], [5.607, 7.019, 20.151]]}, "structure_relaxed_in_r2scan": {"lattice_angstrom": [[7.693, 0.0, 0.0], [0.0, 11.539, 0.0], [-4.03, 0.886, 34.121]], "species": ["Pd", "Pd", "Pd", "Pd", "Pd", "Pd", "Pd", "Pd", "Ga", "Ga", "Ga", "Ga", "Pd", "Pd", "Pd", "Pd", "Pd", "Si", "Pd", "Pd", "Si", "Si", "Si", "Pd", "Si", "Si", "Si", "Si", "Si", "Si", "Si", "Si", "Si", "Si", "Si", "Si", "Si", "Si", "Si", "Si", "Si", "Si", "Si", "Si", "Si", "Si", "Si", "Si", "Si", "Si", "Si", "Si", "Si", "Si", "Si", "Si", "Si", "Si", "Si", "Si", "Si", "Si", "Si", "Si", "Si", "Si", "Si", "Si", "Si", "Si", "Si", "Si", "Si", "Si", "Si", "Si", "Si", "Si", "Si", "Si", "Si", "Si", "Si", "Si", "Si", "Si", "Si", "Si", "Si", "Si", "Si", "Si", "Si", "Si", "Si", "Si", "Si", "Si", "Si", "Si", "Si", "Si", "Pd", "Si", "Si", "Si", "Si", "Si", "Si", "Pd", "Si", "Si", "Si", "Pd", "Si", "Pd", "Pd", "Si", "Pd", "Pd", "Pd", "Pd", "Ga", "Ga", "Ga", "Ga", "Pd", "Pd", "Pd", "Pd", "Pd", "Pd", "Pd", "Pd", "Ga", "Ga", "Ga", "Ga", "Pd", "Pd", "Pd", "Pd", "Pd", "Pd", "Pd", "Pd", "Ga", "Ga", "Ga", "Ga", "Pd", "Pd", "Pd", "Pd", "Pd", "Pd", "Pd", "Pd", "Ga", "Ga", "Ga", "Ga", "Pd", "Pd", "Pd", "Pd", "Pd", "Pd", "Pd", "Pd", "Ga", "Ga", "Ga", "Ga"], "cartesian_positions_angstrom": [[7.697, 10.394, -13.292], [7.699, 4.625, -13.354], [3.848, 4.597, -13.257], [3.849, 10.404, -13.237], [7.691, 1.72, -12.546], [7.699, 7.428, -12.512], [3.853, 7.531, -12.502], [3.851, 1.576, -12.485], [5.794, 9.058, -12.007], [1.908, 9.062, -11.997], [5.7, 3.315, -11.945], [2.0, 3.317, -11.951], [2.029, 5.775, -11.33], [5.674, 5.77, -11.332], [1.709, 11.44, -11.092], [5.994, 11.431, -11.087], [7.7, 3.988, -10.606], [3.853, 0.634, -10.296], [7.694, 9.157, -10.262], [3.851, 9.614, -10.269], [-0.006, 1.586, -10.192], [7.695, 6.652, -10.192], [3.853, 6.913, -10.144], [3.838, 3.054, -10.058], [5.712, 1.747, -8.923], [1.975, 1.742, -8.93], [1.959, 5.875, -8.904], [5.746, 5.879, -8.901], [5.815, 9.643, -8.84], [1.883, 9.64, -8.843], [5.725, 3.842, -7.626], [1.974, 3.838, -7.63], [5.776, 7.736, -7.457], [1.921, 7.733, -7.46], [5.765, 11.501, -7.406], [1.931, 11.497, -7.409], [3.847, -0.011, -6.076], [3.848, 3.841, -6.163], [3.848, 7.695, -6.112], [0.002, 0.007, -6.083], [0.002, 3.832, -6.222], [0.002, 7.697, -6.108], [3.846, 1.923, -4.76], [3.846, 5.77, -4.76], [3.846, 9.616, -4.76], [0.0, 1.923, -4.76], [0.0, 5.77, -4.76], [0.0, 9.616, -4.76], [5.77, 9.616, -3.4], [5.77, 1.923, -3.4], [5.77, 5.77, -3.4], [1.923, 9.616, -3.4], [1.923, 1.923, -3.4], [1.923, 5.77, -3.4], [5.77, 11.539, -2.04], [5.77, 3.846, -2.04], [5.77, 7.693, -2.04], [1.923, 11.539, -2.04], [1.923, 3.846, -2.04], [1.923, 7.693, -2.04], [0.0, 7.693, -0.68], [0.0, 0.0, -0.68], [0.0, 3.846, -0.68], [3.846, 7.693, -0.68], [3.846, 0.0, -0.68], [3.846, 3.846, -0.68], [0.0, 9.616, 0.68], [0.0, 1.923, 0.68], [0.0, 5.77, 0.68], [3.846, 9.616, 0.68], [3.846, 1.923, 0.68], [3.846, 5.77, 0.68], [1.923, 5.77, 2.04], [1.923, 9.616, 2.04], [1.923, 1.923, 2.04], [5.77, 5.77, 2.04], [5.77, 9.616, 2.04], [5.77, 1.923, 2.04], [1.923, 7.693, 3.4], [1.923, 11.539, 3.4], [1.923, 3.846, 3.4], [5.77, 7.693, 3.4], [5.77, 11.539, 3.4], [5.77, 3.846, 3.4], [3.846, 3.846, 4.76], [3.846, 7.693, 4.76], [3.846, 0.0, 4.76], [0.0, 3.846, 4.76], [0.0, 7.693, 4.76], [0.0, 0.0, 4.76], [3.812, 5.77, 6.117], [3.807, 9.601, 6.095], [3.843, 1.946, 6.153], [7.686, 5.773, 6.115], [7.731, 9.604, 6.099], [7.729, 1.934, 6.195], [5.763, 9.36, 7.306], [5.756, 2.125, 7.526], [5.748, 5.861, 7.439], [1.982, 1.919, 7.612], [1.892, 5.755, 7.489], [1.928, 9.518, 7.504], [5.856, 9.994, 9.511], [1.909, 3.9, 8.969], [5.702, 4.059, 8.962], [2.076, 11.418, 8.871], [1.941, 7.615, 8.915], [5.697, 7.59, 8.992], [5.702, 0.832, 9.436], [7.756, 7.209, 10.384], [7.856, 11.396, 10.193], [3.797, 10.954, 10.468], [3.755, 4.866, 10.268], [3.888, 1.845, 10.711], [-0.046, 4.678, 10.299], [3.769, 7.292, 10.442], [-0.264, 2.086, 10.781], [-0.301, 9.373, 11.327], [5.126, 9.351, 11.997], [2.07, 9.435, 11.584], [5.597, 3.968, 11.519], [1.916, 3.78, 11.449], [5.675, 6.888, 12.268], [5.635, 1.443, 12.388], [1.835, 7.062, 12.336], [1.745, 1.417, 12.246], [7.609, 11.271, 12.785], [7.656, 5.42, 12.698], [3.593, 11.412, 12.891], [3.668, 5.487, 12.782], [-0.172, 8.388, 13.54], [-0.176, 2.7, 13.644], [3.692, 2.69, 13.606], [3.571, 8.328, 13.884], [1.762, 4.178, 14.251], [1.752, 9.983, 14.249], [5.604, 4.237, 14.206], [5.578, 9.874, 14.42], [1.733, 1.005, 14.771], [1.667, 6.637, 14.81], [5.617, 0.903, 14.775], [5.63, 6.7, 14.773], [-0.199, 4.822, 15.744], [-0.148, 10.646, 15.729], [3.69, 4.853, 15.726], [3.638, 10.68, 15.76], [-0.177, 1.665, 16.204], [-0.19, 7.374, 16.242], [3.678, 1.664, 16.171], [3.66, 7.325, 16.247], [1.756, 3.178, 16.834], [1.754, 8.914, 16.804], [5.585, 3.157, 16.842], [5.576, 8.932, 16.843], [1.747, 11.823, 17.634], [1.739, 6.032, 17.669], [5.588, 11.81, 17.614], [5.59, 6.04, 17.668], [-0.181, 4.505, 18.28], [-0.176, 10.307, 18.256], [3.664, 4.502, 18.28], [3.666, 10.296, 18.274], [-0.181, 1.95, 18.73], [-0.18, 7.771, 18.731], [3.666, 1.979, 18.718], [3.663, 7.768, 18.736], [1.724, 3.774, 19.706], [1.733, 9.599, 19.664], [5.604, 3.773, 19.702], [5.603, 9.599, 19.676], [1.752, 1.244, 20.196], [1.73, 7.046, 20.179], [5.58, 1.246, 20.193], [5.601, 7.05, 20.179]]}}, {"contact_face": "(010)", "contact_strains_percent": [4.1, -1.4], "area_angstrom2": 88.8, "formula": "Ga28Pd60Si108", "electron_barrier_eV": 0.57, "hole_barrier_eV": 0.55, "interface_energy_J_per_m2": 0.69, "k_mesh": [4, 2, 1], "largest_force_eV_per_angstrom": 0.061, "relaxation_settled": true, "thickest_mixed_layer_angstrom": 0.3, "contact_atoms": 88, "contact_atoms_over_3.6_angstrom_from_the_semiconductors": 60, "structure_from_the_learned_potential": {"lattice_angstrom": [[7.693, 0.0, 0.0], [0.0, 11.539, 0.0], [-0.273, -1.004, 38.861]], "species": ["Pd", "Pd", "Pd", "Ga", "Pd", "Pd", "Ga", "Pd", "Ga", "Ga", "Pd", "Pd", "Pd", "Ga", "Pd", "Ga", "Pd", "Ga", "Pd", "Ga", "Pd", "Pd", "Pd", "Pd", "Si", "Si", "Si", "Si", "Pd", "Si", "Si", "Pd", "Si", "Si", "Si", "Si", "Si", "Si", "Si", "Si", "Si", "Si", "Si", "Si", "Si", "Si", "Si", "Si", "Si", "Si", "Si", "Si", "Si", "Si", "Si", "Si", "Si", "Si", "Si", "Si", "Si", "Si", "Si", "Si", "Si", "Si", "Si", "Si", "Si", "Si", "Si", "Si", "Si", "Si", "Si", "Si", "Si", "Si", "Si", "Si", "Si", "Si", "Si", "Si", "Si", "Si", "Si", "Si", "Si", "Si", "Si", "Si", "Si", "Si", "Si", "Si", "Si", "Si", "Si", "Si", "Si", "Si", "Si", "Si", "Si", "Si", "Si", "Si", "Si", "Si", "Si", "Si", "Si", "Si", "Si", "Si", "Si", "Si", "Si", "Si", "Si", "Si", "Si", "Si", "Si", "Si", "Si", "Si", "Si", "Pd", "Si", "Si", "Si", "Pd", "Si", "Si", "Pd", "Pd", "Pd", "Pd", "Ga", "Pd", "Ga", "Pd", "Ga", "Pd", "Ga", "Pd", "Pd", "Pd", "Pd", "Ga", "Ga", "Ga", "Pd", "Pd", "Ga", "Pd", "Pd", "Pd", "Pd", "Pd", "Ga", "Ga", "Pd", "Pd", "Pd", "Pd", "Ga", "Ga", "Pd", "Pd", "Ga", "Ga", "Ga", "Ga", "Pd", "Pd", "Pd", "Pd", "Pd", "Pd", "Pd", "Pd", "Pd", "Pd", "Ga", "Ga", "Pd", "Pd", "Pd", "Pd", "Ga", "Ga", "Pd", "Pd"], "cartesian_positions_angstrom": [[2.36, 1.6, -15.586], [4.452, 5.033, -15.495], [4.503, 11.018, -15.486], [4.94, 8.561, -15.418], [7.259, 2.239, -15.452], [1.578, 4.512, -15.491], [4.796, 2.49, -15.444], [1.771, 10.228, -15.341], [6.911, 5.538, -15.421], [7.015, 11.134, -15.34], [2.645, 7.381, -15.381], [7.426, 8.104, -15.349], [5.397, 6.882, -13.609], [3.117, 0.287, -13.532], [0.719, 0.646, -13.488], [3.054, 5.708, -13.502], [3.308, 3.125, -13.484], [1.467, 8.57, -13.414], [6.04, 3.942, -13.428], [0.818, 3.179, -13.436], [5.599, 0.968, -13.374], [3.872, 9.295, -13.187], [0.517, 6.237, -13.297], [6.894, 9.7, -13.08], [6.918, 7.588, -11.672], [7.137, 0.163, -11.56], [4.513, 7.608, -11.51], [4.467, 3.788, -11.521], [1.867, 10.465, -11.525], [4.482, 0.06, -11.441], [7.16, 3.84, -11.369], [1.94, 4.64, -11.422], [7.508, 9.583, -10.42], [3.946, 9.585, -10.331], [7.645, 5.828, -10.242], [3.946, 5.738, -10.233], [3.966, 1.943, -10.132], [7.585, 1.937, -10.088], [1.891, 9.648, -9.056], [1.944, 5.751, -8.929], [1.936, 1.934, -8.902], [5.775, 9.627, -8.82], [5.79, 5.759, -8.758], [5.761, 1.924, -8.648], [1.927, 7.728, -7.606], [1.923, 11.52, -7.562], [1.922, 3.848, -7.51], [5.773, 7.706, -7.463], [5.771, 11.506, -7.41], [5.774, 3.867, -7.381], [3.817, -0.016, -6.123], [3.822, 3.855, -6.103], [3.822, 7.704, -6.15], [0.032, -0.012, -6.122], [0.027, 3.852, -6.099], [0.03, 7.701, -6.15], [3.846, 1.923, -4.76], [3.846, 5.77, -4.76], [3.846, 9.616, -4.76], [0.0, 1.923, -4.76], [0.0, 5.77, -4.76], [0.0, 9.616, -4.76], [5.77, 9.616, -3.4], [5.77, 1.923, -3.4], [5.77, 5.77, -3.4], [1.923, 9.616, -3.4], [1.923, 1.923, -3.4], [1.923, 5.77, -3.4], [5.77, 11.539, -2.04], [5.77, 3.846, -2.04], [5.77, 7.693, -2.04], [1.923, 11.539, -2.04], [1.923, 3.846, -2.04], [1.923, 7.693, -2.04], [0.0, 7.693, -0.68], [0.0, 0.0, -0.68], [0.0, 3.846, -0.68], [3.846, 7.693, -0.68], [3.846, 0.0, -0.68], [3.846, 3.846, -0.68], [0.0, 9.616, 0.68], [0.0, 1.923, 0.68], [0.0, 5.77, 0.68], [3.846, 9.616, 0.68], [3.846, 1.923, 0.68], [3.846, 5.77, 0.68], [1.923, 5.77, 2.04], [1.923, 9.616, 2.04], [1.923, 1.923, 2.04], [5.77, 5.77, 2.04], [5.77, 9.616, 2.04], [5.77, 1.923, 2.04], [1.923, 7.693, 3.4], [1.923, 11.539, 3.4], [1.923, 3.846, 3.4], [5.77, 7.693, 3.4], [5.77, 11.539, 3.4], [5.77, 3.846, 3.4], [3.846, 3.846, 4.76], [3.846, 7.693, 4.76], [3.846, 0.0, 4.76], [0.0, 3.846, 4.76], [0.0, 7.693, 4.76], [0.0, 0.0, 4.76], [3.819, 5.774, 6.099], [3.817, 9.623, 6.151], [3.816, 1.909, 6.122], [7.716, 5.777, 6.103], [7.718, 9.627, 6.151], [7.723, 1.905, 6.123], [5.763, 5.782, 7.382], [5.77, 1.881, 7.408], [5.767, 9.621, 7.465], [1.924, 5.761, 7.508], [1.925, 1.896, 7.561], [1.921, 9.647, 7.607], [5.779, 3.836, 8.648], [5.744, 7.673, 8.762], [5.77, 11.541, 8.822], [1.914, 3.846, 8.899], [1.896, 7.665, 8.923], [1.957, 0.024, 9.059], [3.955, 3.842, 10.088], [7.579, 3.851, 10.127], [7.591, 7.65, 10.232], [3.882, 7.74, 10.245], [7.593, 11.494, 10.337], [4.029, 11.498, 10.421], [4.376, 5.748, 11.362], [1.896, 6.533, 11.402], [7.073, 1.973, 11.44], [7.074, 5.694, 11.509], [7.018, 9.515, 11.51], [1.965, 0.823, 11.538], [4.406, 2.074, 11.566], [4.618, 9.496, 11.675], [4.591, 0.051, 13.068], [-0.051, 11.2, 13.197], [3.32, 8.124, 13.278], [5.944, 2.839, 13.378], [3.034, 5.074, 13.424], [5.507, 5.822, 13.413], [2.345, 10.456, 13.424], [0.542, 4.999, 13.464], [0.781, 7.588, 13.486], [3.13, 2.553, 13.497], [0.735, 2.166, 13.55], [6.137, 8.774, 13.604], [1.18, 9.26, 15.373], [2.092, 0.585, 15.359], [4.098, 9.963, 15.335], [4.531, 1.501, 15.346], [4.624, 7.397, 15.393], [6.762, 4.357, 15.445], [2.248, 6.392, 15.468], [4.293, 4.16, 15.456], [6.576, 10.47, 15.411], [7.043, 1.389, 15.519], [7.085, 6.897, 15.48], [1.495, 3.506, 15.592], [5.245, 5.9, 17.453], [5.214, 0.112, 17.41], [0.755, 7.754, 17.424], [0.764, 1.998, 17.512], [0.372, 5.213, 17.491], [0.349, 11.0, 17.426], [6.047, 8.789, 17.326], [6.036, 3.031, 17.537], [2.865, 4.864, 17.457], [2.819, 10.665, 17.382], [3.229, 8.141, 17.397], [3.255, 2.293, 17.413], [6.676, 4.58, 19.492], [6.697, 10.19, 19.394], [4.576, 7.377, 19.414], [4.592, 1.623, 19.428], [7.059, 7.117, 19.433], [7.05, 1.201, 19.44], [1.369, 3.503, 19.491], [1.423, 9.256, 19.395], [4.206, 4.169, 19.457], [4.222, 9.92, 19.385], [2.185, 6.393, 19.424], [2.177, 0.592, 19.413], [5.213, 5.916, 21.489], [5.249, 0.108, 21.372], [0.742, 7.848, 21.461], [0.715, 1.924, 21.413], [0.357, 5.33, 21.463], [0.331, 10.877, 21.446], [6.012, 8.77, 21.443], [6.052, 3.002, 21.415], [2.812, 4.881, 21.422], [2.836, 10.633, 21.368], [3.221, 8.114, 21.414], [3.202, 2.316, 21.395]]}, "structure_relaxed_in_r2scan": {"lattice_angstrom": [[7.693, 0.0, 0.0], [0.0, 11.539, 0.0], [-0.277, -0.979, 38.865]], "species": ["Pd", "Pd", "Pd", "Ga", "Pd", "Pd", "Ga", "Pd", "Ga", "Ga", "Pd", "Pd", "Pd", "Ga", "Pd", "Ga", "Pd", "Ga", "Pd", "Ga", "Pd", "Pd", "Pd", "Pd", "Si", "Si", "Si", "Si", "Pd", "Si", "Si", "Pd", "Si", "Si", "Si", "Si", "Si", "Si", "Si", "Si", "Si", "Si", "Si", "Si", "Si", "Si", "Si", "Si", "Si", "Si", "Si", "Si", "Si", "Si", "Si", "Si", "Si", "Si", "Si", "Si", "Si", "Si", "Si", "Si", "Si", "Si", "Si", "Si", "Si", "Si", "Si", "Si", "Si", "Si", "Si", "Si", "Si", "Si", "Si", "Si", "Si", "Si", "Si", "Si", "Si", "Si", "Si", "Si", "Si", "Si", "Si", "Si", "Si", "Si", "Si", "Si", "Si", "Si", "Si", "Si", "Si", "Si", "Si", "Si", "Si", "Si", "Si", "Si", "Si", "Si", "Si", "Si", "Si", "Si", "Si", "Si", "Si", "Si", "Si", "Si", "Si", "Si", "Si", "Si", "Si", "Si", "Si", "Si", "Si", "Pd", "Si", "Si", "Si", "Pd", "Si", "Si", "Pd", "Pd", "Pd", "Pd", "Ga", "Pd", "Ga", "Pd", "Ga", "Pd", "Ga", "Pd", "Pd", "Pd", "Pd", "Ga", "Ga", "Ga", "Pd", "Pd", "Ga", "Pd", "Pd", "Pd", "Pd", "Pd", "Ga", "Ga", "Pd", "Pd", "Pd", "Pd", "Ga", "Ga", "Pd", "Pd", "Ga", "Ga", "Ga", "Ga", "Pd", "Pd", "Pd", "Pd", "Pd", "Pd", "Pd", "Pd", "Pd", "Pd", "Ga", "Ga", "Pd", "Pd", "Pd", "Pd", "Ga", "Ga", "Pd", "Pd"], "cartesian_positions_angstrom": [[2.378, 1.6, -15.574], [4.441, 5.042, -15.494], [4.521, 10.966, -15.499], [4.923, 8.495, -15.458], [7.255, 2.19, -15.444], [1.561, 4.491, -15.489], [4.795, 2.504, -15.468], [1.785, 10.231, -15.366], [6.898, 5.544, -15.454], [7.033, 11.099, -15.344], [2.597, 7.359, -15.39], [7.418, 8.105, -15.355], [5.427, 6.883, -13.584], [3.132, 0.266, -13.564], [0.724, 0.59, -13.46], [3.059, 5.742, -13.5], [3.312, 3.202, -13.502], [1.452, 8.568, -13.453], [6.064, 3.947, -13.43], [0.821, 3.127, -13.454], [5.589, 0.938, -13.4], [3.844, 9.255, -13.226], [0.52, 6.238, -13.321], [6.928, 9.684, -13.017], [6.931, 7.58, -11.671], [7.084, 0.179, -11.539], [4.509, 7.616, -11.506], [4.477, 3.796, -11.526], [1.896, 10.401, -11.507], [4.518, 0.088, -11.423], [7.171, 3.87, -11.372], [1.933, 4.649, -11.414], [7.496, 9.596, -10.418], [3.942, 9.591, -10.336], [7.635, 5.846, -10.22], [3.932, 5.743, -10.246], [3.967, 1.963, -10.132], [7.606, 1.954, -10.108], [1.877, 9.639, -9.05], [1.942, 5.756, -8.917], [1.942, 1.936, -8.897], [5.761, 9.631, -8.818], [5.773, 5.775, -8.754], [5.774, 1.928, -8.654], [1.923, 7.726, -7.599], [1.918, 11.518, -7.569], [1.924, 3.852, -7.512], [5.761, 7.716, -7.452], [5.775, 11.51, -7.411], [5.771, 3.873, -7.388], [3.813, -0.016, -6.128], [3.82, 3.854, -6.102], [3.813, 7.707, -6.141], [0.034, -0.01, -6.12], [0.027, 3.852, -6.102], [0.027, 7.7, -6.147], [3.846, 1.923, -4.76], [3.846, 5.77, -4.76], [3.846, 9.616, -4.76], [0.0, 1.923, -4.76], [0.0, 5.77, -4.76], [0.0, 9.616, -4.76], [5.77, 9.616, -3.4], [5.77, 1.923, -3.4], [5.77, 5.77, -3.4], [1.923, 9.616, -3.4], [1.923, 1.923, -3.4], [1.923, 5.77, -3.4], [5.77, 11.539, -2.04], [5.77, 3.846, -2.04], [5.77, 7.693, -2.04], [1.923, 11.539, -2.04], [1.923, 3.846, -2.04], [1.923, 7.693, -2.04], [0.0, 7.693, -0.68], [0.0, 0.0, -0.68], [0.0, 3.846, -0.68], [3.846, 7.693, -0.68], [3.846, 0.0, -0.68], [3.846, 3.846, -0.68], [0.0, 9.616, 0.68], [0.0, 1.923, 0.68], [0.0, 5.77, 0.68], [3.846, 9.616, 0.68], [3.846, 1.923, 0.68], [3.846, 5.77, 0.68], [1.923, 5.77, 2.04], [1.923, 9.616, 2.04], [1.923, 1.923, 2.04], [5.77, 5.77, 2.04], [5.77, 9.616, 2.04], [5.77, 1.923, 2.04], [1.923, 7.693, 3.4], [1.923, 11.539, 3.4], [1.923, 3.846, 3.4], [5.77, 7.693, 3.4], [5.77, 11.539, 3.4], [5.77, 3.846, 3.4], [3.846, 3.846, 4.76], [3.846, 7.693, 4.76], [3.846, 0.0, 4.76], [0.0, 3.846, 4.76], [0.0, 7.693, 4.76], [0.0, 0.0, 4.76], [3.818, 5.774, 6.101], [3.818, 9.622, 6.147], [3.811, 1.911, 6.119], [7.716, 5.776, 6.103], [7.724, 9.628, 6.142], [7.726, 1.906, 6.126], [5.765, 5.79, 7.391], [5.763, 1.884, 7.407], [5.774, 9.631, 7.454], [1.922, 5.771, 7.509], [1.927, 1.893, 7.566], [1.923, 9.642, 7.599], [5.765, 3.838, 8.65], [5.76, 7.69, 8.76], [5.778, 11.547, 8.819], [1.904, 3.852, 8.889], [1.902, 7.67, 8.918], [1.969, 0.014, 9.05], [3.931, 3.859, 10.1], [7.573, 3.868, 10.125], [7.604, 7.654, 10.246], [3.897, 7.759, 10.233], [7.598, 11.497, 10.334], [4.039, 11.513, 10.417], [4.372, 5.771, 11.366], [1.909, 6.54, 11.4], [7.04, 1.992, 11.425], [7.061, 5.697, 11.519], [7.037, 9.524, 11.512], [1.941, 0.787, 11.511], [4.446, 2.09, 11.54], [4.616, 9.495, 11.675], [4.59, 0.05, 13.011], [-0.015, 11.177, 13.234], [3.321, 8.136, 13.294], [5.945, 2.824, 13.391], [3.034, 5.031, 13.451], [5.478, 5.824, 13.426], [2.376, 10.474, 13.454], [0.542, 5.071, 13.486], [0.781, 7.625, 13.483], [3.121, 2.501, 13.468], [0.714, 2.169, 13.576], [6.11, 8.791, 13.587], [1.221, 9.254, 15.368], [2.065, 0.6, 15.375], [4.105, 10.002, 15.341], [4.501, 1.463, 15.36], [4.642, 7.434, 15.418], [6.754, 4.371, 15.47], [2.279, 6.384, 15.471], [4.293, 4.087, 15.455], [6.597, 10.431, 15.449], [7.016, 1.363, 15.526], [7.103, 6.912, 15.467], [1.48, 3.512, 15.585], [5.233, 5.891, 17.427], [5.247, 0.103, 17.418], [0.742, 7.764, 17.435], [0.736, 2.004, 17.512], [0.366, 5.228, 17.492], [0.371, 10.984, 17.434], [6.026, 8.772, 17.334], [6.015, 3.021, 17.53], [2.865, 4.837, 17.454], [2.852, 10.711, 17.42], [3.211, 8.181, 17.392], [3.235, 2.26, 17.43], [6.68, 4.564, 19.485], [6.701, 10.187, 19.402], [4.56, 7.362, 19.39], [4.59, 1.625, 19.445], [7.038, 7.117, 19.429], [7.048, 1.196, 19.436], [1.389, 3.514, 19.476], [1.428, 9.265, 19.398], [4.211, 4.173, 19.45], [4.235, 9.906, 19.411], [2.167, 6.405, 19.39], [2.162, 0.6, 19.453], [5.241, 5.904, 21.473], [5.253, 0.116, 21.386], [0.714, 7.87, 21.439], [0.705, 1.93, 21.415], [0.375, 5.342, 21.447], [0.332, 10.885, 21.45], [5.992, 8.772, 21.456], [6.05, 3.002, 21.419], [2.83, 4.911, 21.399], [2.839, 10.622, 21.381], [3.205, 8.084, 21.401], [3.191, 2.354, 21.394]]}}], "notes_on_the_results": {"notes": ["in 2 of its 4 cells the two crystals have mixed, so the interface isn't abrupt: the barrier there is that of the mixed layer found, and not of the contact's own crystal and face, and the interface energy includes the heat of that reaction, as far as this thin cell and short search let it go", "the search could add or remove atoms at the chemical potentials given, as if from a reservoir, and the interface energy includes what that gained; had the two crystals been their only source, with pure elements left over, the same cells would give 0.84 J/m², or less if those elements reacted in turn"]}, "run_times": ["structure search with the learned potential PET-MAD, 5 runs (121 to 215 atoms): 506 to 1,986 s each on 16 vCPUs (AMD EPYC).", "r²SCAN relaxation in our DFT code, 4 runs (121 to 215 atoms): 112 to 1,119 s each on 16 vCPUs (AMD EPYC, Intel Xeon).", "r²SCAN single point in our DFT code (215 atoms): 540 s on 60 vCPUs (Intel Xeon).", "r²SCAN single point in our DFT code, 3 runs (121 to 196 atoms): 99 to 179 s each on 16 vCPUs (AMD EPYC)."]}